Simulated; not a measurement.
{"formula": "MgSe", "space_group": "F-43m", "property": "point defect", "of": {"defect": "Br on Se's site"}, "method": {"name": "r²SCAN+rVV10 supercell at one k-point, searched from several starting structures in PBEsol, corrected for its size, and set against HSE06's band edges", "program": "VASP 6.6.1, with our DFT code for the band edges and the permittivity, and pydefect 0.10.1 for the correction"}, "notes": ["Charges from +1 to −1 were calculated, in a supercell of 54 atoms whose images lie 12.6 Å apart. There, at one mean-value k-point, away from Γ, VASP relaxed nine defect structures with PBEsol, and then, with r²SCAN+rVV10, the best at each charge that the defect held. A relaxation stops, often at its first step in the second functional, once it is predicted to gain under 4 meV more in the first or 8 meV in the second, and that gain is counted. One that runs out of steps may have up to 50 meV left. The size correction (after Kumagai and Oba) uses a static permittivity of 6.6.", "The remaining notes are on the crystal's structure and ground state.", "The gap in r²SCAN+rVV10 is typically 20 to 30% too narrow, by our tests."], "caution": "Some of these results are doubtful; see the notes after them.", "values": {"host_band_gap_eV": 3.67, "stable_charges": [1, 0], "transition_levels": [{"charges": "+1/0", "above_valence_band_eV": 3.6, "below_conduction_band_eV": 0.07, "kind": "shallow donor"}], "formation_energy_with_fermi_level_at_valence_band_top_eV": {"+1": -2.11, "0": 1.49}, "formation_energy_with_fermi_level_in_mid_gap_eV": -0.27, "growth_for_these_energies": {"favours_the_defect": "most", "chemical_potentials_from_elements_at_0_K_eV": {"Br": -2.58, "Se": -2.9}, "in_equilibrium_with": ["elemental Mg", "solid Mg₂SeBr₂ from Alexandria"]}}, "structure": {"cell": {"a": 5.928}, "sites": [["Mg", "4a", 0, 0, 0], ["Se", "4c", 0.25, 0.25, 0.25]], "relaxed_in": "r²SCAN+rVV10", "starting_structure": "a calculated one from the Open Quantum Materials Database"}, "ground_state": {"method": "r²SCAN+rVV10", "program": "our DFT code", "energy_above_hull_meV_per_atom": 24, "magnetic_order": "none"}, "notes_on_the_results": {"notes": ["Aligned by the mean electrostatic potential, HSE06's valence-band top lies 0.34 eV below r²SCAN+rVV10's, and its conduction-band bottom 0.03 eV above r²SCAN+rVV10's, whose gap is 3.30 eV with the supercell's settings. Unless it is said below, a deep level stays put while those edges move, so its depth changes by that edge's shift.", "The level (+1/0) is shallow: no deeper state of its electron was found by a search that began in PBEsol, and a hydrogen-like model with a calculated band mass of 0.22 free-electron masses binds it by roughly 0.068 eV.", "At a charge of +1, it has 4 Mg at 2.75 to 2.78 Å, where Se had 4 Mg at 2.57 Å.", "At a charge of −1 the extra electrons spread widely from each of the search's usual starting structures that settled in PBEsol, whose conduction band lies too low. So three distorted starting structures were relaxed again at a k-point where that band lies 0.27 eV higher. None gave a settled structure with those electrons localised in the gap. A DX centre isn't ruled out.", "Br₂ is taken as no richer than at 1000 K and 1 bar, and all else is at 0 K. With the Fermi level less than 2.11 eV above the valence-band top its energy is below zero, so it would form until it had pushed the Fermi level back.", "Only the nearest neighbours are listed, so longer bonds may be left out. HSE06 often makes so wide a gap too narrow, by a few tenths of an eV or, in the widest, by over 2 eV, so levels may lie further from one edge or both than is given, and one just inside the true gap may be missed. The edges' error also passes into the formation energies of charged states, and of those with a shallow or localised carrier.", "The remaining notes are on the crystal's structure and ground state.", "The crystal lies 24 meV per atom above another structure of this formula, a measured one (COD 9008673) in space group Fm-3m."], "on_the_method": {"known_error": "Twenty donors' levels were 0.15 eV from measured ones on average, but the seven deeper than 0.1 eV were 0.4 off and the worst 1.4; formation energies were 0.5 eV off for Schottky and Frenkel pairs, nearly all in halides, and a like calculation of neutral oxygen vacancies was 0.8 eV off."}}, "run_times": {"this_property": ["Our DFT code, r²SCAN single point, 2 runs (2 atoms): 3 s (9×9×9 k-mesh) and 4 s (6×6×6 k-mesh) on 4 vCPUs (AMD EPYC).", "Our DFT code, r²SCAN single point with band energies, 2 runs (2 atoms, 6×6×6 k-mesh): 3 s (bands at 45 k-points) and 5 s (bands at 2 k-points) on 4 vCPUs (AMD EPYC).", "Our DFT code, HSE06 single point with band energies (2 atoms, 5×5×5 k-mesh, bands at 2 k-points): 7 s on 16 vCPUs (AMD EPYC).", "Our DFT code, r²SCAN single point with band energies (2 atoms, 7×7×7 k-mesh, bands at 4 k-points): 3 s on 4 vCPUs (Intel Xeon 6975P-C).", "Our DFT code, r²SCAN DFPT Γ-point phonons, permittivity and Born charges with their ground state (2 atoms, 6×6×6 k-mesh, further k-points of its own for the field's response): 8 s on 4 vCPUs (Intel Xeon Platinum 8488C).", "pydefect, finite-size charge corrections, 8 runs: 2 s each on 4 vCPUs (AMD EPYC), summing to 16 s.", "Its runs, timed or not, include those on the perfect crystal, and any on an element, but not those behind its hull of competing phases."]}}